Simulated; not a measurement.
{"formula": "Y4AgBiS8", "space_group": "R3m", "property": "second-order optical susceptibility", "method": {"name": "r²SCAN perturbation theory to third order, for the electrons at low frequency with the ions held, on the structure from r²SCAN+rVV10", "program": "The DFT code, with our own scripts for the figures over directions", "known_error": "In our tests on 17 crystals with gaps over 1.5 eV in r²SCAN, a main entry was typically 15% from the one measured with infrared light and at worst 3 times it, in NaNO₂, and small entries were far rougher."}, "notes": ["The response has local fields but no excitons, and keeps r²SCAN's own gap, which is about 2.5 eV on its k-mesh, though a mesh can miss the band edges.", "d is half of χ⁽²⁾, in Voigt's notation with x along a and z along c. Symmetry, and Kleinman's at low frequency, gives the entries that aren't listed, and all change sign in the inverted crystal.", "A powder's d is Kurtz and Perry's root mean square over orientations, which ignores phase matching. The largest d is a size, without its sign.", "Where a cation has a lone pair, as Pb, Bi and Sn can, r²SCAN can greatly overstate the polar distortion, as it did in PbTiO₃ and Sn₂P₂S₆.", "The tests that give the known error had no compound of Bi.", "The values leave out spin–orbit coupling.", "The remaining notes are on the crystal's structure and ground state.", "r²SCAN+rVV10 puts Cu's and Ag's filled d levels too high, so such a compound's gap is typically 0.6 to 1.1 eV too narrow, and can close.", "With spin–orbit coupling a gap in r²SCAN+rVV10 is usually too narrow, so it needn't be nearer the real one than the gap without."], "structure": {"cell": {"a": 7.982, "c": 19.795}, "sites": [["Ag", "3a", 0, 0, 0], ["Y", "3a", 0, 0, 0.2557], ["Y", "9b", 0.1708, 0.8292, 0.4626], ["Bi", "3a", 0, 0, 0.6383], ["S", "3a", 0, 0, 0.3885], ["S", "3a", 0, 0, 0.871], ["S", "9b", 0.1599, 0.8401, 0.7172], ["S", "9b", 0.1748, 0.8252, 0.2074]], "relaxed_in": "r²SCAN+rVV10", "starting_structure": "a calculated one from the Alexandria database"}, "values": {"powder_d_pm_per_V": 7.17, "largest_d_with_pump_and_harmonic_polarised_alike_pm_per_V": 10.8, "light_polarised_for_that_d": "at θ = 74° from z and φ = 30° from x", "d_pm_per_V": {"d22": 9.15, "d31": -3.62, "d33": 3.28}, "refractive_indices_for_light_polarised": {"across c": 2.426, "along c": 2.485}, "miller_ratio_pm_per_V": 0.058}, "ground_state": {"method": "r²SCAN+rVV10", "program": "dft", "energy_above_hull_meV_per_atom": 63, "magnetic_order": "none"}, "notes_on_the_results": {"notes": ["Miller's ratio is the powder's d over the cube of the mean linear susceptibility. The run bounds its own numerical error at 0.01 pm/V in an entry of d."]}, "run_times": {"this_property": ["r²SCAN DFPT Raman tensors and χ⁽²⁾ with their ground state (14 atoms, 3×3×3 k-mesh, 5×5×5 k-mesh for the density and further k-points of its own for the field's response): 2.3 min on 16 vCPUs (Intel Xeon)."]}}